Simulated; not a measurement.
{"formula": "PtS2", "space_group": "R-3m", "property": "point defect", "of": {"defect": "interstitial Pt"}, "method": {"name": "HSE06 supercell at one k-point, with the atoms held where r²SCAN+rVV10 left them after a search in PBEsol, and corrected for its size", "program": "VASP 6.6.1, with our DFT code for the band gap and the permittivities, our DFT code for the step to the valence-band top, and pydefect 0.10.1 for the correction", "known_error": "This sort of defect wasn't checked systematically, but donors' levels deeper than 0.1 eV were 0.3 eV from measured ones on average, and anion vacancies' 0.5 eV. Any check of this hybrid's levels against measurement, here or in the notes, used r²SCAN's step from the supercell's highest filled level to the valence-band top. None was repeated with the hybrid's own step, which is used here. That step is calculated in our DFT code, and is taken to be the same in VASP."}, "notes": ["Charges from +4 to −2 were calculated, in a supercell of 48 atoms whose images lie 10.2 Å apart. There, at one mean-value k-point, away from Γ, VASP relaxed ten defect structures with PBEsol, and then, with r²SCAN+rVV10, the best at each charge that the defect held. A relaxation stops, often at its first step in the second functional, once it is predicted to gain under 4 meV more in the first or 8 meV in the second, and that gain is counted. One that runs out of steps may have up to 50 meV left. The size correction (after Kumagai and Oba) uses a static permittivity of 4.1 to 13.3 by axis.", "Where Pt has a partly filled d or f shell, its levels are less sure, since its structures and spins come from semilocal functionals, and a hybrid too can misplace such a shell.", "Each charge's spin was chosen at a k-point that splits degenerate levels, and in PBEsol unless another came close there, so a higher one may be the true one. Only the nearest neighbours are listed, so longer bonds may be left out.", "The remaining notes are on the crystal's structure and ground state.", "The gap in r²SCAN+rVV10 is typically 20 to 30% too narrow, by our tests."], "caution": "Some of these results are doubtful; see the notes after them.", "structure": {"cell": {"a": 3.523, "c": 18.561}, "sites": [["Pt", "3a", 0, 0, 0], ["S", "6c", 0, 0, 0.4005]], "relaxed_in": "r²SCAN+rVV10", "starting_structure": "a calculated one from the Alexandria database"}, "values": {"host_band_gap_eV": 2.07, "stable_charges": [2, 1, 0], "further_charges_may_be_stable": true, "transition_levels": [{"charges": "+2/+1", "above_valence_band_eV": 0.98, "below_conduction_band_eV": 1.1}, {"charges": "+1/0", "above_valence_band_eV": 1.31, "below_conduction_band_eV": 0.76}]}, "ground_state": {"method": "r²SCAN+rVV10", "program": "our DFT code", "energy_above_hull_meV_per_atom": 38, "magnetic_order": "none"}, "notes_on_the_results": {"notes": ["VASP then ran HSE06 on five of the defect's structures and on the perfect cell, with the atoms held. Those are the states that were stable in r²SCAN or might become so, with any other spin that lay lowest in PBEsol but that neither of the two could hold, and the hybrid hasn't tested any other charge. The valence-band top is the perfect cell's highest level, moved by HSE06's own step from its k-point to the true top, and the gap of 2.1 eV is HSE06's by our DFT code. These values leave out spin–orbit coupling, which widens the ground state's gap by 0.03 eV. The step from the perfect cell's highest filled level to the valence-band top is 0.16 eV, by two HSE06 runs in our DFT code on r²SCAN+rVV10's structures: the perfect supercell at its one k-point, and the crystal's own cell on a k-mesh. Having only one k-point shifts that level, usually downwards through the exact exchange, and counting the step from it cancels that error.", "A charge of −1 isn't counted, since its last carriers may belong to the host, and stay near the defect only in so small a cell. But it may be a real state of the defect.", "As the Fermi level rises through the gap, the defect's charge seems to go from +2 to +1, then 0, then −1. (+2/+1) lies 0.98 eV above the valence-band top and 1.10 eV below the conduction-band bottom. (+1/0) lies 1.31 eV above the valence-band top and 0.76 eV below the conduction-band bottom. (0/−1) isn't settled, and came out 1.99 eV above the valence-band top and 0.08 eV below the conduction-band bottom.", "Counting from the valence-band top, the study from r²SCAN+rVV10's energies, in the same gap, has (+2/+1) at 0.89 eV; (+1/0) at 1.16 eV.", "At a charge of +2, it has 4 S at 2.39 Å. At a charge of +1, with one unpaired electron and 35% of the atoms' spin on one Pt, it has 4 S at 2.41 Å. At a charge of 0, it has 4 S at 2.41 Å. At a charge of −1, with one unpaired electron and 51% of the atoms' spin on three Pt and one S, it has 4 S at 2.40 Å.", "The remaining notes are on the crystal's structure and ground state.", "The crystal lies 38 meV per atom above another structure of this formula, a measured one (COD 1541044) in space group P-3m1."]}, "run_times": {"this_property": ["Our DFT code, r²SCAN single point, 2 runs (3 atoms): 3 s (196 k-points) and 5 s (578 k-points) on 4 vCPUs (AMD EPYC).", "Our DFT code, r²SCAN single point with band energies, 3 runs (3 atoms, 196 k-points): from 3 s (bands at 100 k-points) to 5 s (bands at 70 k-points) on 4 vCPUs (AMD EPYC), summing to 11 s.", "Our DFT code, HSE06 single point with band energies (3 atoms, 196 k-points, bands at 6 k-points): 31 s on 16 vCPUs (AMD EPYC).", "Our DFT code, r²SCAN single point with band energies (3 atoms, 256 k-points, bands at 4 k-points): 5 s on 4 vCPUs (AMD EPYC).", "Our DFT code, r²SCAN DFPT Γ-point phonons, permittivity and Born charges with their ground state (3 atoms, 256 k-points, further k-points of its own for the field's response): 29 s on 4 vCPUs (AMD EPYC).", "pydefect, finite-size charge corrections, 17 runs: 1 to 3 s each on 4 vCPUs, summing to 34 s.", "Our DFT code, HSE06 single point of the perfect supercell for the step to the valence-band top (48 atoms, 1 k-point): 16 s on 16 vCPUs (Intel Xeon).", "Our DFT code, HSE06 single point with band edges for the step to the valence-band top (3 atoms, 256 k-points): 8 s on 16 vCPUs (Intel Xeon).", "Its runs, timed or not, include those on the perfect crystal, and the semilocal search for the defect's structures."]}}